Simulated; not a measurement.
{"material": "ZrO2 with Al on 6.25% of the cation sites and compensating vacancies on 1.56% of the O sites, as a (001) film at -2% biaxial strain", "series": ["Fluorite oxides with 2 Al on cation sites and 1 anion vacancy, in a cell of 32 formula units, as a (001) film at -2% strain: the host changes", "ZrO2 with 2 Al on cation sites and 1 anion vacancy, in a cell of 32 formula units, as a (001) film: the strain changes", "ZrO2 with 2 X on cation sites and 1 anion vacancy, in a cell of 32 formula units, as a (001) film at -2% strain: the element X changes", "ZrO2 with 2n Al on cation sites and n anion vacancies, in a cell of 32 formula units, as a (001) film at -2% strain: the number n changes"], "method": "Plane-wave PAW DFT in our DFT code, with static nuclei, in a neutral periodic cell of 32 formula units, Zr30Al2O63. Structures were searched with the learned potential PET-MAD, which also proposed the steps, and relaxed on r²SCAN+rVV10's forces at the k-point (¼, ¼, ¼). Values in r²SCAN, PBEsol and LDA are each relaxed again in that functional, on its own lattice, and HSE06's are single points on the r²SCAN+rVV10 structures. Energies, gaps and charges are taken on four k-points that include Γ, after a search for lower electronic states, which also tries spin in the main method, and in the others if the gap is narrow. A gap is between the last filled and the first empty level there, a defect's included. The smooth cutoff is centred at 570 eV, or 510 eV in HSE06. The film is a bulk cell with no surfaces, whose plane is held at this strain from the same composition's stress-free polar phase (positive is tensile). It can stretch and shear out of that plane. The polar phase's long axis is a, its polar and spacer layers alternate along b, and its polar axis is c. Space groups are those of the pure oxides. The starting state was tested for a plateau by relaxing its atoms further, towards 0.001 eV/Å, and then its cell if they moved, and any fall of over 0.5 meV per formula unit was kept. The reversed states and any minimum on a route weren't tested so. The cations are in one fixed quasi-random arrangement. Coordinations are Hoppe's effective ones, with their weighted bond lengths. The dopants' and vacancies' sites aren't searched again in the reversed state, so it can differ in energy. Uniform reversal is a climbing elastic band on which the rows of anions along c are held in step, as is the ions' net shift along a and b. The atoms are otherwise free. A barrier is its top over the starting state. That top wasn't tested for a second unstable direction, so a lower way may lie beside it. The polarisation is half the charge that a reversal moves along c, by Berry phases. Those phases, and the images' and the reversed state's energies, are at (¼, ¼, ¼). The steepest slope is the field along c at which the band's own path would run downhill throughout. Nothing is relaxed in a field, so it only estimates the intrinsic coercive field. Real films switch by nuclei and moving walls, at lower fields. The free path holds no atoms, and its barrier depends on the cell's size. It was searched with PET-MAD, on which its way between the saddles rests. The other methods have only the saddle that is highest in the main one.", "known_errors": ["The checks against measurements give mean differences, for r²SCAN+rVV10 unless another method is named. Our marks were set beforehand. A value's is in brackets, and changes between compositions or stresses have to be within 50% of their size, with 80% going the right way.", "The polarisation by the tetragonal route, against spontaneous ones inferred from Y-doped HfO2 films: 12% off on 3 values (mark 20%). This met our marks.", "That polarisation, against √3 times the remanent one of (111) HfO2 films with Ce, Y or Zr: 2.1 times as large on 5 values (mark 20%); the changes are 46% off; 2 of 2 go the right way. This missed our marks. A remanent value counts only the part of a film that is polar and switches.", "The steepest slope of a uniform reversal's energy against its polarisation, on the route where it's least, against the coercive fields along c of (111) HfO2 films with Ce, Y or Zr: 7.7 times as large on 5 values (mark 50%). This missed our marks. Films switch by nuclei and moving walls.", "Barriers have no measured values. Other dopants weren't checked, nor the effects of vacancies or strain.", "VASP's r²SCAN+rVV10 differs by 4% on 22 barriers (of 74 meV per formula unit on average).", "In undoped crystals, on 24 barriers (of 106 meV per formula unit on average), the differences from the RPA are 5% for r²SCAN+rVV10, 7% for r²SCAN, 5% for PBEsol, 9% for LDA and 12% for HSE06.", "The free path is searched twice, the second time harder, and the lower sound one is kept. ", "Our DFT code warns that the Berry phases' mesh is coarse, but 2×2×4 k-points changed 15 polarisations by 0.3% at most.", "Another quasi-random arrangement of the dopants changed 48 uniform barriers by 11% on average, and 37 meV per formula unit at most."], "starting_state": {"r²SCAN+rVV10": {"a_b_c_A": [5.151, 4.943, 5.131], "angles_deg": [90.4, 90.6, 90.0], "volume_per_cation_site_A3": 32.66, "by_element": {"Al": {"coordination": 5.2, "bond_A": 1.905, "bader_charge_e": 2.6}, "Zr": {"coordination": 6.6, "bond_A": 2.127, "bader_charge_e": 2.68}, "O": {"coordination": 3.3, "bond_A": 2.109, "bader_charge_e": -1.36}}, "mean_anion_shifts_from_fluorite_A": {"tetragonal_along_a": 0.331, "polar_along_c": 0.246, "antipolar_along_c": 0.246}, "mean_stress_in_the_plane_GPa": -8.8}, "gap_eV": {"r²SCAN+rVV10": 4.08, "HSE06": 5.2}}, "uniform_reversal": {"by the tetragonal structure": {"motion": "The threefold oxygens go back through their fluorite sites, and the same layers end polar.", "barrier_meV_per_formula_unit": {"r²SCAN+rVV10": 51.2, "r²SCAN": 48.4, "PBEsol": 46.5, "LDA": 47.9, "HSE06": 45.8}, "polarisation_uC_per_cm2": {"r²SCAN+rVV10": 50.0, "r²SCAN": 48.5, "PBEsol": 50.9, "LDA": 50.5}, "steepest_slope_as_a_field_there_and_back_MV_per_cm": {"r²SCAN+rVV10": [11.8, 7.4], "r²SCAN": [10.6, 6.1], "PBEsol": [10.7, 7.3], "LDA": [13.4, 9.9]}, "reversed_state's_energy_meV_per_formula_unit": {"r²SCAN+rVV10": 43.6, "r²SCAN": 42.7, "PBEsol": 40.8, "LDA": 44.5}, "r²SCAN+rVV10": {"tetragonal_minimum": "yes", "note": "A structure on the way lies below both polar states, so they're only metastable against it.", "anions'_mean_travel_against_the_cations_A": 0.504, "effective_charge_of_an_anion_over_that_travel_e": -2.06, "images": {"charge_switched_uC_per_cm2": [0.0, 6.7, 13.8, 21.3, 28.7, 36.6, 45.0, 56.9, 68.3, 78.0, 85.6, 93.9, 100.1], "energy_meV_per_formula_unit": [0.0, 3.8, 10.5, 14.2, 9.7, -1.8, -8.7, 5.9, 32.8, 48.7, 51.5, 48.4, 43.6], "largest_force_left_eV_per_A": 0.03}}, "top": {"r²SCAN+rVV10": {"a_b_c_A": [5.151, 4.943, 5.145], "angles_deg": [89.4, 89.8, 90.0], "volume_per_cation_site_A3": 32.75, "by_element": {"Al": {"coordination": 5.6, "bond_A": 1.947, "bader_charge_e": 2.6}, "Zr": {"coordination": 6.5, "bond_A": 2.118, "bader_charge_e": 2.68}, "O": {"coordination": 3.3, "bond_A": 2.105, "bader_charge_e": -1.36}}, "mean_anion_shifts_from_fluorite_A": {"tetragonal_along_a": 0.317, "polar_along_c": -0.182, "antipolar_along_c": -0.186}, "mean_stress_in_the_plane_GPa": -10.1}, "gap_eV": {"r²SCAN+rVV10": 4.0, "HSE06": 5.12}}}, "with the layers changing roles": {"motion": "The spacer layers turn polar as the polar ones turn into spacers. Halfway is the Pbcn structure, or the tetragonal one where the antipolar shift vanishes.", "no_band_to_a_reversed_state": "In r²SCAN+rVV10 the reversed state relaxed to a structure nearer to the tetragonal phase. It ended 0.16 Å rms from the pure tetragonal phase, with 0 atoms over 0.7 Å from its sites, and 9% of the way to the polar phase."}, "across the cation planes": {"motion": "The threefold oxygens go on through a plane of cations, by the Pbcm structure. That moves charge the opposite way to the other two routes.", "barrier_meV_per_formula_unit": {"r²SCAN+rVV10": 116.4, "r²SCAN": 126.1, "PBEsol": 117.0, "LDA": 117.3, "HSE06": 143.5}, "polarisation_uC_per_cm2": {"r²SCAN+rVV10": 66.4, "r²SCAN": 67.4, "PBEsol": 66.3, "LDA": 67.5}, "steepest_slope_as_a_field_there_and_back_MV_per_cm": {"r²SCAN+rVV10": [15.4, 11.2], "r²SCAN": [16.0, 12.4], "PBEsol": [15.2, 11.9], "LDA": [16.1, 12.5]}, "reversed_state's_energy_meV_per_formula_unit": {"r²SCAN+rVV10": 19.8, "r²SCAN": 20.0, "PBEsol": 19.0, "LDA": 22.1}, "r²SCAN+rVV10": {"anions'_mean_travel_against_the_cations_A": 0.697, "effective_charge_of_an_anion_over_that_travel_e": -1.97, "images": {"charge_switched_uC_per_cm2": [0.0, 7.7, 17.3, 30.2, 48.0, 70.1, 85.1, 99.0, 112.0, 123.7, 132.8], "energy_meV_per_formula_unit": [0.0, 6.5, 31.7, 67.6, 101.4, 116.4, 107.5, 82.7, 54.0, 29.2, 19.8], "largest_force_left_eV_per_A": 0.05}}, "top": {"r²SCAN+rVV10": {"a_b_c_A": [5.151, 4.943, 5.086], "angles_deg": [90.0, 89.8, 90.0], "volume_per_cation_site_A3": 32.37, "by_element": {"Al": {"coordination": 5.2, "bond_A": 1.914, "bader_charge_e": 2.59}, "Zr": {"coordination": 6.2, "bond_A": 2.119, "bader_charge_e": 2.67}, "O": {"coordination": 3.1, "bond_A": 2.091, "bader_charge_e": -1.35}}, "mean_anion_shifts_from_fluorite_A": {"tetragonal_along_a": 0.373, "polar_along_c": 0.612, "antipolar_along_c": 0.611}, "mean_stress_in_the_plane_GPa": -5.3}, "gap_eV": {"r²SCAN+rVV10": 3.79, "HSE06": 4.93}}}}, "easiest_uniform_route": {"r²SCAN+rVV10": "by the tetragonal structure", "r²SCAN": "by the tetragonal structure", "PBEsol": "by the tetragonal structure", "LDA": "by the tetragonal structure", "HSE06": "by the tetragonal structure"}, "lowest_free_path_found": {"search": "PET-MAD relaxed 8 paths, towards 2 reversed states. The one that was kept, by its r²SCAN+rVV10 top, began as the route across the cation planes, taken by single rows of oxygen. It has 8 high summits in PET-MAD, of which r²SCAN+rVV10 refined 2.", "barrier_meV_per_formula_unit": {"r²SCAN+rVV10": 30.6, "r²SCAN": 29.8, "PBEsol": 28.3, "LDA": 35.5, "HSE06": 32.1}, "PET-MAD": {"deepest_well_on_the_way_under_both_polar_states_meV_per_formula_unit": 12}, "r²SCAN+rVV10": {"barrier_eV_per_cell": 0.98, "barrier_over_the_lowest_uniform_one": 0.6, "rows_of_oxygen_at_the_top": {"under a fifth of the way": 0, "on their way": 3, "over four fifths of the way": 5}}, "top": {"r²SCAN+rVV10": {"a_b_c_A": [5.151, 4.943, 5.168], "angles_deg": [86.8, 89.6, 90.0], "volume_per_cation_site_A3": 32.85, "by_element": {"Al": {"coordination": 4.8, "bond_A": 1.898, "bader_charge_e": 2.59}, "Zr": {"coordination": 6.5, "bond_A": 2.122, "bader_charge_e": 2.68}, "O": {"coordination": 3.3, "bond_A": 2.102, "bader_charge_e": -1.36}}, "mean_anion_shifts_from_fluorite_A": {"tetragonal_along_a": 0.308, "polar_along_c": 0.773, "antipolar_along_c": 0.735}, "mean_stress_in_the_plane_GPa": -7.9}, "gap_eV": {"r²SCAN+rVV10": 4.13, "HSE06": 5.26}}}, "changes": {"from": "ZrO2 with Al on 6.25% of the cation sites and compensating vacancies on 1.56% of the O sites, as a (001) film at 0% biaxial strain", "the barrier to uniform reversal across the cation planes, in meV per formula unit": {"LDA": -9.0, "methods_agree_on_the_sign": "yes"}, "the barrier on the lowest free path found, in meV per formula unit": {"r²SCAN+rVV10": 9.8, "r²SCAN": 10.8, "PBEsol": 7.5, "LDA": 13.2, "HSE06": 13.5, "methods_agree_on_the_sign": "yes", "note": "The two paths lead to different reversed states, by different routes, which the methods can rank differently."}, "the polarisation that reverses across the cation planes, in μC/cm²": {"r²SCAN+rVV10": -7.2, "r²SCAN": -7.6, "PBEsol": -5.8, "LDA": -4.4, "methods_agree_on_the_sign": "yes"}}, "r²SCAN+rVV10_structure_at_the_top_by_the_tetragonal_structure": {"cell_A": [[10.303, 0.0, 0.0], [0.0, 9.886, 0.0], [0.041, 0.104, 10.289]], "fractional_positions": {"Al": "0.9782 0.9907 0.0238; 0.2829 0.4963 0.2713", "Zr": "0.9948 0.0103 0.5309; 0.0154 0.2462 0.2678; 0.0171 0.2349 0.7841; 0.9889 0.5063 0.0250; 0.9852 0.5022 0.5220; 0.0089 0.7491 0.2740; 0.9926 0.7405 0.7688; 0.2649 0.0106 0.2804; 0.2635 0.0153 0.7631; 0.2434 0.2400 0.0300; 0.2365 0.2614 0.5137; 0.2600 0.5099 0.7817; 0.2412 0.7317 0.0506; 0.2345 0.7390 0.5250; 0.4859 0.9992 0.0259; 0.4889 0.0064 0.5295; 0.5140 0.2417 0.2790; 0.5145 0.2402 0.7819; 0.4888 0.5010 0.0316; 0.4813 0.5062 0.5281; 0.5085 0.7433 0.2787; 0.5105 0.7388 0.7819; 0.7703 0.0061 0.2808; 0.7676 0.0044 0.7833; 0.7445 0.2334 0.0321; 0.7366 0.2397 0.5290; 0.7613 0.5042 0.2772; 0.7584 0.4999 0.7772; 0.7416 0.7431 0.0299; 0.7340 0.7415 0.5275", "O": "0.1507 0.1172 0.1553; 0.1131 0.1216 0.3985; 0.1414 0.1232 0.6429; 0.1122 0.0812 0.9006; 0.0759 0.3454 0.0983; 0.1736 0.3764 0.3570; 0.0717 0.3506 0.6130; 0.1751 0.3460 0.8622; 0.1476 0.6027 0.1744; 0.0896 0.6394 0.4203; 0.1314 0.6131 0.6589; 0.1121 0.6407 0.9074; 0.0816 0.8563 0.0978; 0.1684 0.8616 0.3680; 0.0949 0.8715 0.6514; 0.3970 0.1351 0.1482; 0.3644 0.1433 0.4017; 0.3878 0.1421 0.6532; 0.3649 0.1385 0.8983; 0.3259 0.3961 0.1236; 0.4206 0.3999 0.3635; 0.3208 0.4075 0.6180; 0.4251 0.4001 0.8652; 0.3900 0.6288 0.1592; 0.3452 0.6303 0.3977; 0.3833 0.6458 0.6534; 0.3591 0.6367 0.9102; 0.3338 0.8910 0.1268; 0.4250 0.8989 0.3686; 0.3280 0.9043 0.6071; 0.3917 0.8873 0.8688; 0.6436 0.1034 0.1525; 0.6147 0.1083 0.4014; 0.6403 0.1055 0.6539; 0.6145 0.1033 0.9030; 0.5810 0.3444 0.1131; 0.6722 0.3483 0.3646; 0.5698 0.3453 0.6124; 0.6785 0.3404 0.8644; 0.6400 0.6074 0.1495; 0.6044 0.6109 0.4019; 0.6319 0.6073 0.6517; 0.6100 0.6048 0.9002; 0.5782 0.8446 0.1116; 0.6733 0.8499 0.3637; 0.5782 0.8497 0.6182; 0.6643 0.8506 0.8671; 0.9022 0.1261 0.1472; 0.8659 0.1429 0.4039; 0.8901 0.1372 0.6553; 0.8689 0.1349 0.9052; 0.8310 0.3949 0.1148; 0.9237 0.4022 0.3588; 0.8186 0.4008 0.6095; 0.9295 0.4033 0.8581; 0.8923 0.6371 0.1481; 0.8508 0.6416 0.3957; 0.8813 0.6352 0.6475; 0.8553 0.6349 0.8991; 0.8360 0.8936 0.1218; 0.9237 0.8995 0.3777; 0.8395 0.8882 0.6288; 0.9247 0.8927 0.8812"}}, "run_times": ["tighter r²SCAN+rVV10 relaxations of the phases in our DFT code, 6 runs (95 atoms): 44 to 65 s each on 8 vCPUs (AMD EPYC, Intel Xeon).", "one route's r²SCAN+rVV10 relaxations and elastic bands in our DFT code, with starts and steps from PET-MAD, 3 runs (95 atoms): 576 to 1,107 s each on 4 vCPUs (AMD EPYC).", "a search for paths with PET-MAD, and its r²SCAN+rVV10 saddles in our DFT code (95 atoms): 840 s on 8 vCPUs (AMD EPYC).", "a search for paths with PET-MAD, and its r²SCAN+rVV10 saddles in our DFT code (95 atoms): 921 s on 16 vCPUs (AMD EPYC).", "r²SCAN+rVV10 single points in our DFT code, with a search for lower electronic states and Bader charges (95 atoms): 894 s on 8 vCPUs (AMD EPYC).", "the phases, bands and saddle relaxed again in r²SCAN, in our DFT code, with steps from PET-MAD (95 atoms): 1,273 s on 8 vCPUs (Intel Xeon).", "tighter r²SCAN relaxations of the phases in our DFT code (95 atoms): 174 s on 8 vCPUs (AMD EPYC).", "r²SCAN single points in our DFT code, with a search for lower electronic states (95 atoms): 1,039 s on 8 vCPUs (Intel Xeon).", "the phases, bands and saddle relaxed again in PBEsol, in our DFT code, with steps from PET-MAD (95 atoms): 498 s on 8 vCPUs (AMD EPYC).", "tighter PBEsol relaxations of the phases in our DFT code (95 atoms): 315 s on 8 vCPUs (Intel Xeon).", "PBEsol single points in our DFT code, with a search for lower electronic states (95 atoms): 136 s on 8 vCPUs (Intel Xeon).", "the phases, bands and saddle relaxed again in LDA, in our DFT code, with steps from PET-MAD (95 atoms): 1,532 s on 8 vCPUs (Intel Xeon).", "tighter LDA relaxations of the phases in our DFT code (95 atoms): 148 s on 8 vCPUs (Intel Xeon).", "LDA single points in our DFT code, with a search for lower electronic states (95 atoms): 173 s on 8 vCPUs (AMD EPYC).", "HSE06 single points in our DFT code, with a search for lower electronic states (95 atoms): 2,197 s on 16 vCPUs (Intel Xeon 6975P-C).", "r²SCAN+rVV10 single points in our DFT code, with a search for lower electronic states and Berry phases (95 atoms): 715 s on 8 vCPUs (AMD EPYC).", "r²SCAN single points in our DFT code, with a search for lower electronic states and Berry phases (95 atoms): 827 s on 8 vCPUs (Intel Xeon).", "PBEsol single points in our DFT code, with a search for lower electronic states and Berry phases (95 atoms): 331 s on 8 vCPUs (Intel Xeon).", "LDA single points in our DFT code, with a search for lower electronic states and Berry phases (95 atoms): 466 s on 8 vCPUs (Intel Xeon).", "HSE06 single points in our DFT code, with a search for lower electronic states (95 atoms): 12 s on one H100."]}